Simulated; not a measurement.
{"formula": "SrO2", "space_group": "Pnma", "property": "relaxed structure and formation energy", "method": {"name": "r²SCAN", "program": "dft", "known_error": "On oxides and halides in our tests, it missed measured formation enthalpies by 0.07 eV per atom and volumes by 1% on average."}, "notes": ["The hull is built from a list of measured and predicted phases of these elements, in the same method. Most of those were relaxed by a learned potential and then loosely by DFT, which in a few left the potential's cell as it was.", "A label such as O1 counts that element's sites, in the structure's order.", "The crystal's structure is within 0.1 Å of space group Immm.", "The gap in r²SCAN is typically 20 to 30% too narrow, by our tests."], "caution": "Some of these results are doubtful; see the notes after them.", "structure": {"cell": {"a": 8.463, "b": 4.895, "c": 4.402}, "sites": [["Sr", "4c", 0.125, 0.25, 0.2432], ["O", "4c", 0.3708, 0.25, 0.5745], ["O", "4c", 0.3794, 0.25, 0.9141]], "relaxed_in": "r²SCAN", "before_relaxation": {"source": "a calculated one from the Materials Project", "space_group": "Pnma", "cell": {"a": 8.511, "b": 4.947, "c": 4.724}, "sites": [["Sr", "4c", 0.1466, 0.25, 0.109], ["O", "4c", 0.3554, 0.25, 0.4656], ["O", "4c", 0.3955, 0.25, 0.7771]]}}, "values": {"formation_energy_eV_per_atom": -2.075, "energy_above_hull_meV_per_atom": 23, "cohesive_energy_eV_per_atom": 4.57, "band_gap_eV": 2.74, "density_g_per_cm3": 4.36, "volume_Å3_per_atom": 15.2, "magnetic_order": "none", "dimensions_of_bonding": 3, "is_polar": false, "nearest_neighbours_Å": {"O–O": 1.5, "Sr–O": 2.54}, "neighbours": {"Sr": "8 O at 2.54 to 2.60 Å", "O1": "1 O at 1.50 Å and 4 Sr (1 at 2.54, 2 at 2.56 and 1 at 2.57 Å)", "O2": "1 O at 1.50 Å and 4 Sr (2 at 2.56, 1 at 2.57 and 1 at 2.60 Å)"}, "shortest_distances_of_other_pairs_Å": {"Sr–Sr": 3.88}, "lowest_mixture_of_other_formulas": [{"formula": "SrO", "space_group": "Fm-3m", "share_of_atoms": 0.667, "formation_energy_eV_per_atom": -2.976, "structure_is_from": "the Materials Project"}, {"formula": "O2", "space_group": "C2/m", "share_of_atoms": 0.333, "formation_energy_eV_per_atom": -0.028, "structure_is_from": "the Materials Project"}], "energy_above_that_mixture_meV_per_atom": -82}, "measured": ["Measured on SrO2 (I4/mmm): density 4.78 g/cm³.", "Measured on SrO2 (I4/mmm): formation enthalpy -2.188 eV/atom (298 K).", "Measured on SrO2 (I4/mmm): formation enthalpy -633.4 kJ/mol (298 K).", "Measured on SrO2 (tetragonal, I4/mmm): formation enthalpy -153.2 kcal/mol (298 K).", "Measured on SrO2 (I4/mmm): volume 13.76 Å³/atom (diffraction)."], "notes_on_the_results": {"notes": ["DFT reaches this structure both by itself and after a learned potential has taken the relaxation's first steps. No distortion of lower symmetry was looked for, except any that an order of spins or orbitals brings, so the crystal may be unstable against one.", "In a separate calculation of its elastic constants at 0 K, a strain lowered the structure's energy, so it came out mechanically unstable. These values are for it undistorted.", "The crystal's relaxation moved far from the starting structure.", "The formation energy is relative to fcc Sr (ferromagnetic in r²SCAN, unlike the real metal; the moments lower it by about 8 meV per atom) and O₂ molecules.", "The crystal lies 23 meV per atom above another structure of this formula, one from OQMD in space group C2/c. That structure has a formation energy of −2.097 eV per atom and 14.6 Å³ per atom, and is listed with 6 atoms in its primitive cell. On its own mesh of k-points, that structure's gap is 3.7 eV in r²SCAN.", "Another structure of this formula, a measured one (COD 1010114) in space group I4/mmm, lies 13 meV per atom below the crystal.", "No moments survive from a start with parallel spins.", "Whether the band gap is direct is left open, since the calculated cell is nearly 4 copies of a smaller one, whose bands it folds together."]}, "run_times": {"relaxation_and_ground_state": ["r²SCAN single point, 2 runs (12 atoms, 48 k-points, spin-polarised): 13 to 15 s each on 4 vCPUs (Intel Xeon).", "r²SCAN relaxation, 3 runs (12 atoms): from 7 s (36 k-points, 2 steps) to 85 s (36 k-points, 17 steps) on 4 vCPUs, summing to 2.2 min.", "r²SCAN relaxation (12 atoms, 216 k-points, 2 steps): 10 s on 16 vCPUs (AMD EPYC).", "r²SCAN single point with band energies, 3 runs (12 atoms, 48 k-points): from 8 s (bands at 6 k-points) to 22 s (bands at 84 k-points) on 4 vCPUs, summing to 41 s.", "Together these used 16 vCPU-minutes."]}}